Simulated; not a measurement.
{"formula": "TlCuSe2", "space_group": "I-42d", "property": "relaxed structure and ground state", "method": {"name": "AM05", "program": "VASP 6.6.1", "in_general": "The crystal is relaxed with density functional theory in VASP, a plane-wave PAW code, using AM05, a GGA functional, with spin. DFT starts from a learned potential's guess (PET-MAD or PET-OMat) where that lies near the starting structure, and from the starting structure too where the guess goes far. A few collinear magnetic orders are tried wherever a moment survives, and the relaxation keeps the starting symmetry unless such an order lowers it. All this is at 0 K, for perfectly ordered crystals, without zero-point energy, spin–orbit coupling, a Hubbard U or long-range dispersion forces. VASP gives the energies, forces and stresses, and our own optimiser moves the atoms and the cell, with the stress corrected for the finite cutoff."}, "structure": {"cell": {"a": 5.866, "c": 11.808}, "sites": [["Tl", "4a", 0, 0, 0], ["Cu", "4b", 0, 0, 0.5], ["Se", "8d", 0.2981, 0.25, 0.125]], "relaxed_in": "AM05", "starting_structure": "a measured one from the Crystallography Open Database", "before_relaxation": {"space_group": "I-42d", "cell": {"a": 5.844, "c": 11.623}, "sites": [["Tl", "4a", 0, 0, 0], ["Cu", "4b", 0, 0, 0.5], ["Se", "8d", 0.27, 0.25, 0.125]]}}, "values": {"volume_Å3_per_atom": 25.4, "density_g_per_cm3": 6.96, "formation_energy_eV_per_atom": -0.213, "band_gap_eV": 0.0, "magnetic_order": "none"}, "measured": ["Measured at an unlisted temperature: a = 5.844 Å and c = 11.623 Å (Hahn et al., Zeitschrift für anorganische und allgemeine Chemie 271, 153, 1953; COD 1542209). The relaxed volume is 2.4% larger. In the measured cell, the relaxed fractional coordinates put every atom within 0.17 Å of its measured place."], "notes_on_the_results": {"notes": ["Relaxed TlCuSe₂: space group I-42d, 8 atoms in the primitive cell, 25.40 Å³ per atom, 6.96 g/cm³", "Neighbours: Tl has 4 Se at 2.72 Å [TlSe₄ tetrahedron, angles 107 to 114°]. Cu has 4 Se at 2.39 Å [CuSe₄ tetrahedron, angles 104 to 112°]. Se has 2 Cu at 2.39 Å (121° apart) and 2 Tl at 2.72 Å.", "DFT ends in this structure both from the starting structure and from a learned potential's guess.", "Formation energy: −0.213 eV per atom, from hcp Tl (space group P6_3/mmc), fcc Cu (space group Fm-3m) and trigonal Se (space group P3_121).", "Magnetism: no moments. No lower state came from starting with parallel spins.", "Band gap (AM05): none, as the valence and conduction bands overlap, by at least 0.06 eV. The density of states at the Fermi level, averaged over about 0.1 eV, is 0.07 per eV per atom."]}, "run_times": {"this_calculation": ["VASP, AM05 single point, 5 runs (8 atoms): from 24 s (3×3×3 k-mesh, spin-polarised, light settings) to 57 s (245 k-points) on 16 vCPUs (AMD EPYC), summing to 3.6 min.", "The learned potential PET-OMat, finite-difference Hessian to precondition DFT's relaxation, 2 runs (8 atoms): 7 to 8 s each on 4 vCPUs (Intel Xeon).", "VASP, AM05 relaxation, 2 runs (8 atoms): 1.8 min (5×5×5 k-mesh, 3 steps) and 2.0 min (36 k-points, 5 steps) on 16 vCPUs (AMD EPYC).", "VASP, AM05 single point with band energies (8 atoms, 245 k-points, bands at 282 k-points): 2.3 min on 16 vCPUs (AMD EPYC).", "Together these used 2.6 vCPU-hours."]}}